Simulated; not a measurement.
{"material": "MgPd on 4H-SiC(0001)", "family": "contacts to silicon carbide", "design": {"semiconductor": "4H-SiC", "face": "(0001)", "contact": "MgPd"}, "name": "MgPd on 4H-SiC(0001)", "semiconductor": "4H-SiC", "semiconductor_face": "(0001)", "contact": "MgPd", "contact_structure": "relaxed from COD 1538006", "contact_space_group": "Pm-3m", "spin": "none, so any magnetic order is left out", "terminating_element": null, "segregated_element": null, "method": "Periodic cells of alternating semiconductor and contact, each with two interfaces and its own orientation of the contact, which takes the strain. The learned potential PET-MAD chose each cell's endings and arrangement. Our DFT code then relaxed all but the semiconductor's middle in r²SCAN (PAW, 480 eV). A barrier joins r²SCAN's Fermi level to the bulk's HSE06 band edges through the electrostatic potential in that middle, with spin–orbit coupling in the valence edge. It is the named face's, and the interface energy is the mean of that face's and the opposite one's. The interface energy is against the bulk semiconductor and the strained contact, whose strain energy is the learned potential's, at the chemical potentials given, which are in the middle of any range that is left free, and against the pure element for any added atoms. That with no reservoir has each cell at the potentials that favour it least, of those that the two crystals allow. A relaxation has settled once its forces are under 0.12 eV/Å and the next step promises under 0.03 eV, or once they are under 0.35 eV/Å and two steps have gained under 0.03 eV.", "check_against_measurements": {"summary": "This method failed its comparison with measurements on such contacts. Against 8 published barriers of cleanly laid or reacted contacts on bare 6H-SiC, it was 0.39 eV off (root mean square), and 0.18 eV too high on average. Seven more, on oxygen-covered 3C-SiC, were 0.71 eV too low. Over all 15, the difference between two contacts was 0.51 eV off, which is worse than the 0.41 eV of predicting none, and had the right sign in only 12 of 23 pairs that differ by 0.2 eV or more. Most compounds, and interface energies, are unchecked. The calculated gaps are 0.11 to 0.14 eV under the measured ones in Hara's thesis (Kyoto University). So these values are this method's, and aren't known to be a real contact's.", "properties": {}}, "notes": ["on this polar face the barrier is rough, as the potential's slope in the semiconductor's middle is followed in a straight line to the face", "every interface is clean and at 0 K; the search lets the outer 3 to 4 Å of each crystal mix, which for a reactive metal can take up most or all of the contact, as that may be only 11 Å thick", "the search is short and can miss the lowest arrangement, and the barriers have no image lowering or band bending", "the k-mesh is shifted to leave out the zone's centre, so states at a band's very edge aren't sampled; a negative barrier means that the Fermi level lies in the band, and its size is rough", "VASP supplied the band edges' small steps from the k-mesh to the true extrema, and the spin–orbit shift", "the search could add or remove outer atoms, so the element that meets the contact needn't be the one that usually ends this face"], "electron_barrier_eV": 1.42, "hole_barrier_eV": 1.72, "hse06_band_gap_eV": 3.14, "interface_energy_J_per_m2": 1.83, "interface_energy_with_no_reservoir_J_per_m2": 2.3, "values_are": "means over the cells", "cells_without_a_result": 0, "barrier_standard_error_eV": 0.16, "barrier_standard_error_is": "from the 0.27 eV by which such a contact's cells usually scatter", "chemical_potentials_against_the_elements_eV": {"Si": -0.36, "C": -0.36, "Mg": -0.72, "Pd": -0.72}, "cells": [{"contact_face": "(110)", "contact_strains_percent": [6.6, -4.5], "area_angstrom2": 57.4, "formula": "C63Mg25Pd29Si69", "electron_barrier_eV": 1.53, "hole_barrier_eV": 1.61, "interface_energy_J_per_m2": 1.74, "rough_electron_barrier_at_the_opposite_face_eV": 1.84, "k_mesh": [6, 4, 1], "largest_force_eV_per_angstrom": 0.062, "relaxation_settled": true, "thickest_mixed_layer_angstrom": 0.0, "contact_atoms": 54, "contact_atoms_over_3.6_angstrom_from_the_semiconductors": 39, "structure_from_the_learned_potential": {"lattice_angstrom": [[0.0, 5.327, 0.0], [-10.765, -2.664, 0.0], [-4.486, -2.161, 39.721]], "species": ["Pd", "Mg", "Pd", "Pd", "Mg", "Mg", "Pd", "Mg", "Mg", "Pd", "Pd", "Pd", "Pd", "Mg", "Si", "Si", "Si", "Si", "Si", "Si", "C", "C", "C", "C", "C", "C", "C", "Si", "Si", "Si", "Si", "Si", "Si", "Si", "C", "C", "C", "C", "C", "C", "C", "Si", "Si", "Si", "Si", "Si", "Si", "Si", "C", "C", "C", "C", "C", "C", "C", "Si", "Si", "Si", "Si", "Si", "Si", "Si", "C", "C", "C", "C", "C", "C", "C", "Si", "Si", "Si", "Si", "Si", "Si", "Si", "C", "C", "C", "C", "C", "C", "C", "Si", "Si", "Si", "Si", "Si", "Si", "Si", "C", "C", "C", "C", "C", "C", "C", "Si", "Si", "Si", "Si", "Si", "Si", "Si", "C", "C", "C", "C", "C", "C", "C", "Si", "Si", "Si", "Si", "Si", "Si", "Si", "C", "C", "C", "C", "C", "C", "C", "Si", "Si", "Si", "Si", "Si", "Si", "Si", "C", "C", "C", "C", "C", "C", "C", "Si", "Si", "Si", "Si", "Si", "Si", "Si", "Pd", "Pd", "Pd", "Mg", "Pd", "Pd", "Mg", "Mg", "Mg", "Mg", "Mg", "Pd", "Pd", "Pd", "Mg", "Pd", "Mg", "Mg", "Mg", "Mg", "Pd", "Pd", "Pd", "Pd", "Mg", "Mg", "Mg", "Mg", "Pd", "Pd", "Pd", "Pd", "Mg", "Mg", "Mg", "Mg", "Pd", "Pd", "Pd", "Pd"], "cartesian_positions_angstrom": [[-5.408, 4.385, -16.28], [-2.552, 3.457, -16.106], [-2.742, 0.774, -16.174], [-7.91, 2.529, -16.129], [-10.829, 3.283, -15.837], [-8.002, -0.137, -15.74], [-10.563, 0.619, -15.971], [-5.337, 1.772, -15.763], [-4.186, -0.608, -14.067], [-9.283, 2.429, -13.801], [-3.196, 2.027, -13.762], [-1.328, 4.207, -13.736], [-6.627, -1.508, -13.724], [-9.214, -0.092, -12.641], [-5.001, 2.348, -12.342], [-2.574, 0.279, -12.234], [-6.302, 0.284, -12.234], [-1.345, 2.412, -12.221], [-7.596, 2.318, -12.212], [-0.105, 0.3, -12.204], [-4.65, 2.646, -10.457], [-3.048, 0.012, -10.424], [-9.232, -0.01, -10.384], [-7.697, 2.645, -10.364], [-6.169, -0.006, -10.372], [-1.526, 2.679, -10.362], [-10.752, -2.654, -10.348], [-4.617, -0.894, -9.844], [-7.729, -0.888, -9.786], [-3.085, 1.796, -9.794], [-9.231, 1.729, -9.774], [-10.727, -0.868, -9.738], [-1.518, 4.446, -9.753], [-6.164, 1.766, -9.729], [-4.606, -0.894, -7.926], [-3.084, 1.778, -7.899], [-7.69, -0.896, -7.876], [-9.23, 1.773, -7.868], [-1.54, 4.442, -7.87], [-10.769, -0.887, -7.851], [-6.15, 1.772, -7.858], [-6.149, 3.554, -7.255], [-3.08, 3.552, -7.256], [-4.61, 0.878, -7.257], [-9.226, -1.781, -7.237], [-1.541, 0.892, -7.244], [-7.696, 0.88, -7.241], [-10.763, 0.888, -7.232], [-1.543, 0.89, -5.349], [-9.226, -1.775, -5.342], [-10.768, 0.891, -5.34], [-6.147, 3.554, -5.356], [-7.69, 0.887, -5.345], [-3.079, 3.551, -5.358], [-4.612, 0.883, -5.358], [-10.766, -0.888, -4.725], [-7.688, -0.889, -4.725], [-9.227, 1.777, -4.723], [-4.614, -0.889, -4.726], [-6.151, 1.776, -4.73], [-1.542, 4.44, -4.726], [-3.078, 1.775, -4.727], [-10.765, -0.888, -2.836], [-7.69, -0.888, -2.836], [-9.227, 1.776, -2.836], [-4.614, -0.888, -2.836], [-6.152, 1.776, -2.836], [-1.538, 4.44, -2.836], [-3.076, 1.776, -2.836], [-9.227, 0.0, -2.205], [-6.152, 0.0, -2.205], [-7.69, 2.664, -2.205], [-3.076, 0.0, -2.205], [-4.614, 2.664, -2.205], [0.0, 0.0, -2.205], [-1.538, 2.664, -2.205], [-9.227, 0.0, -0.312], [-6.152, 0.0, -0.312], [-7.69, 2.664, -0.312], [-3.076, 0.0, -0.312], [-4.614, 2.664, -0.312], [0.0, 0.0, -0.312], [-1.538, 2.664, -0.312], [-10.765, -0.888, 0.312], [-7.69, -0.888, 0.312], [-9.227, 1.776, 0.312], [-4.614, -0.888, 0.312], [-6.152, 1.776, 0.312], [-1.538, 4.44, 0.312], [-3.076, 1.776, 0.312], [-10.765, -0.888, 2.199], [-7.69, -0.888, 2.199], [-9.227, 1.776, 2.199], [-4.614, -0.888, 2.199], [-6.152, 1.776, 2.199], [-1.538, 4.44, 2.199], [-3.076, 1.776, 2.199], [-1.538, 0.888, 2.83], [-9.227, -1.776, 2.83], [-10.765, 0.888, 2.83], [-6.152, 3.552, 2.83], [-7.69, 0.888, 2.83], [-3.076, 3.552, 2.83], [-4.614, 0.888, 2.83], [-1.537, 0.889, 4.719], [-9.224, -1.775, 4.731], [-10.761, 0.887, 4.728], [-6.155, 3.549, 4.73], [-7.69, 0.887, 4.734], [-3.078, 3.559, 4.722], [-4.62, 0.892, 4.726], [-10.765, -0.894, 5.348], [-7.684, -0.888, 5.361], [-9.225, 1.779, 5.358], [-4.622, -0.884, 5.346], [-6.158, 1.774, 5.363], [-1.533, 4.44, 5.341], [-3.077, 1.782, 5.332], [-3.075, 1.788, 7.21], [-1.532, 4.437, 7.228], [-0.003, 1.762, 7.237], [-4.621, -0.882, 7.236], [-9.224, 1.778, 7.255], [-7.678, -0.885, 7.263], [-6.158, 1.776, 7.268], [-3.073, 0.013, 7.813], [-9.234, -0.008, 7.851], [-1.537, 2.66, 7.855], [-4.609, 2.668, 7.857], [-10.766, 2.651, 7.887], [-7.693, 2.673, 7.906], [-6.142, 0.006, 7.914], [-3.072, 0.032, 9.679], [-9.255, -0.023, 9.721], [-4.596, 2.675, 9.746], [-1.54, 2.652, 9.751], [-0.011, 5.285, 9.825], [-7.701, 2.697, 9.837], [-6.119, 0.025, 9.875], [-1.624, 4.425, 10.385], [-4.514, -0.904, 10.407], [-3.069, 1.773, 10.405], [-9.211, 1.704, 10.439], [-0.017, 1.753, 10.447], [-7.721, -0.805, 10.456], [-6.125, 1.853, 10.489], [-3.126, 4.388, 12.513], [-8.478, 0.543, 12.626], [-3.098, 1.739, 12.738], [-5.796, -0.162, 12.768], [-0.27, 1.495, 12.819], [-5.842, 2.425, 12.814], [-0.338, 4.099, 12.814], [-8.448, 3.197, 12.848], [-1.84, 0.311, 14.841], [-4.338, 3.482, 14.864], [-7.175, 1.512, 14.968], [-7.07, -1.138, 14.981], [-9.84, 2.292, 15.015], [-4.511, 0.828, 15.011], [-9.736, -0.365, 14.989], [-1.672, 2.967, 14.953], [-0.424, 3.916, 17.128], [-8.449, 3.234, 17.152], [-3.082, 1.914, 17.108], [-5.768, -0.122, 17.16], [-0.408, 1.244, 17.102], [-8.462, 0.57, 17.184], [-3.089, 4.58, 17.124], [-5.76, 2.552, 17.123], [-9.851, -0.467, 19.302], [-7.095, 1.55, 19.334], [-1.749, 0.268, 19.33], [-4.41, 3.592, 19.335], [-9.825, 2.2, 19.279], [-7.112, -1.109, 19.319], [-1.768, 2.924, 19.296], [-4.404, 0.936, 19.321], [-8.49, 3.171, 21.419], [-5.721, -0.126, 21.502], [-0.422, 3.898, 21.419], [-3.073, 1.985, 21.555], [-8.494, 0.487, 21.468], [-5.759, 2.543, 21.493], [-0.405, 1.258, 21.517], [-3.061, 4.665, 21.583]]}, "structure_relaxed_in_r2scan": {"lattice_angstrom": [[0.0, 5.327, 0.0], [-10.765, -2.664, 0.0], [-4.494, -2.177, 39.677]], "species": ["Pd", "Mg", "Pd", "Pd", "Mg", "Mg", "Pd", "Mg", "Mg", "Pd", "Pd", "Pd", "Pd", "Mg", "Si", "Si", "Si", "Si", "Si", "Si", "C", "C", "C", "C", "C", "C", "C", "Si", "Si", "Si", "Si", "Si", "Si", "Si", "C", "C", "C", "C", "C", "C", "C", "Si", "Si", "Si", "Si", "Si", "Si", "Si", "C", "C", "C", "C", "C", "C", "C", "Si", "Si", "Si", "Si", "Si", "Si", "Si", "C", "C", "C", "C", "C", "C", "C", "Si", "Si", "Si", "Si", "Si", "Si", "Si", "C", "C", "C", "C", "C", "C", "C", "Si", "Si", "Si", "Si", "Si", "Si", "Si", "C", "C", "C", "C", "C", "C", "C", "Si", "Si", "Si", "Si", "Si", "Si", "Si", "C", "C", "C", "C", "C", "C", "C", "Si", "Si", "Si", "Si", "Si", "Si", "Si", "C", "C", "C", "C", "C", "C", "C", "Si", "Si", "Si", "Si", "Si", "Si", "Si", "C", "C", "C", "C", "C", "C", "C", "Si", "Si", "Si", "Si", "Si", "Si", "Si", "Pd", "Pd", "Pd", "Mg", "Pd", "Pd", "Mg", "Mg", "Mg", "Mg", "Mg", "Pd", "Pd", "Pd", "Mg", "Pd", "Mg", "Mg", "Mg", "Mg", "Pd", "Pd", "Pd", "Pd", "Mg", "Mg", "Mg", "Mg", "Pd", "Pd", "Pd", "Pd", "Mg", "Mg", "Mg", "Mg", "Pd", "Pd", "Pd", "Pd"], "cartesian_positions_angstrom": [[-5.399, 4.413, -16.275], [-2.571, 3.453, -16.087], [-2.694, 0.771, -16.122], [-7.904, 2.562, -16.126], [-10.781, 3.254, -15.856], [-7.984, -0.107, -15.743], [-10.588, 0.585, -15.995], [-5.326, 1.787, -15.789], [-4.191, -0.586, -14.053], [-9.251, 2.422, -13.798], [-3.244, 2.04, -13.729], [-1.293, 4.18, -13.761], [-6.616, -1.493, -13.712], [-9.228, -0.087, -12.639], [-5.026, 2.427, -12.311], [-2.55, 0.25, -12.243], [-6.316, 0.278, -12.217], [-1.356, 2.403, -12.223], [-7.585, 2.347, -12.194], [-0.096, 0.286, -12.206], [-4.655, 2.648, -10.44], [-3.041, 0.005, -10.434], [-9.232, -0.01, -10.383], [-7.696, 2.646, -10.355], [-6.166, 0.005, -10.366], [-1.529, 2.669, -10.368], [-10.751, -2.654, -10.351], [-4.617, -0.891, -9.836], [-7.73, -0.885, -9.778], [-3.086, 1.786, -9.79], [-9.231, 1.729, -9.769], [-10.726, -0.87, -9.735], [-1.516, 4.439, -9.753], [-6.165, 1.769, -9.709], [-4.608, -0.892, -7.918], [-3.086, 1.774, -7.895], [-7.69, -0.894, -7.874], [-9.232, 1.775, -7.867], [-1.539, 4.439, -7.871], [-10.77, -0.889, -7.851], [-6.153, 1.773, -7.847], [-6.152, 3.557, -7.251], [-3.08, 3.55, -7.257], [-4.613, 0.878, -7.253], [-9.227, -1.78, -7.238], [-1.541, 0.889, -7.247], [-7.7, 0.881, -7.238], [-10.763, 0.887, -7.234], [-1.543, 0.887, -5.35], [-9.226, -1.777, -5.342], [-10.768, 0.89, -5.341], [-6.148, 3.554, -5.353], [-7.692, 0.886, -5.345], [-3.079, 3.548, -5.357], [-4.612, 0.882, -5.355], [-10.767, -0.889, -4.726], [-7.689, -0.888, -4.724], [-9.228, 1.776, -4.722], [-4.613, -0.89, -4.726], [-6.151, 1.775, -4.73], [-1.541, 4.439, -4.727], [-3.077, 1.774, -4.728], [-10.765, -0.888, -2.836], [-7.69, -0.888, -2.836], [-9.227, 1.776, -2.836], [-4.614, -0.888, -2.836], [-6.152, 1.776, -2.836], [-1.538, 4.44, -2.836], [-3.076, 1.776, -2.836], [-9.227, 0.0, -2.205], [-6.152, 0.0, -2.205], [-7.69, 2.664, -2.205], [-3.076, 0.0, -2.205], [-4.614, 2.664, -2.205], [0.0, 0.0, -2.205], [-1.538, 2.664, -2.205], [-9.227, 0.0, -0.312], [-6.152, 0.0, -0.312], [-7.69, 2.664, -0.312], [-3.076, 0.0, -0.312], [-4.614, 2.664, -0.312], [0.0, 0.0, -0.312], [-1.538, 2.664, -0.312], [-10.765, -0.888, 0.312], [-7.69, -0.888, 0.312], [-9.227, 1.776, 0.312], [-4.614, -0.888, 0.312], [-6.152, 1.776, 0.312], [-1.538, 4.44, 0.312], [-3.076, 1.776, 0.312], [-10.765, -0.888, 2.199], [-7.69, -0.888, 2.199], [-9.227, 1.776, 2.199], [-4.614, -0.888, 2.199], [-6.152, 1.776, 2.199], [-1.538, 4.44, 2.199], [-3.076, 1.776, 2.199], [-1.538, 0.888, 2.83], [-9.227, -1.776, 2.83], [-10.765, 0.888, 2.83], [-6.152, 3.552, 2.83], [-7.69, 0.888, 2.83], [-3.076, 3.552, 2.83], [-4.614, 0.888, 2.83], [-1.54, 0.889, 4.72], [-9.224, -1.774, 4.731], [-10.763, 0.887, 4.729], [-6.155, 3.55, 4.73], [-7.692, 0.888, 4.734], [-3.078, 3.56, 4.724], [-4.62, 0.893, 4.729], [-10.768, -0.894, 5.349], [-7.684, -0.886, 5.362], [-9.228, 1.781, 5.359], [-4.622, -0.884, 5.349], [-6.159, 1.776, 5.364], [-1.535, 4.441, 5.346], [-3.077, 1.784, 5.338], [-3.077, 1.788, 7.217], [-1.538, 4.437, 7.236], [-0.009, 1.762, 7.238], [-4.625, -0.88, 7.24], [-9.228, 1.782, 7.254], [-7.681, -0.881, 7.263], [-6.164, 1.781, 7.273], [-3.08, 0.013, 7.825], [-9.241, -0.004, 7.848], [-1.538, 2.661, 7.867], [-4.613, 2.669, 7.862], [-10.771, 2.651, 7.895], [-7.701, 2.679, 7.914], [-6.144, 0.011, 7.922], [-3.085, 0.037, 9.694], [-9.262, -0.018, 9.707], [-4.6, 2.675, 9.745], [-1.54, 2.658, 9.77], [-0.016, 5.292, 9.834], [-7.706, 2.701, 9.846], [-6.127, 0.034, 9.876], [-1.63, 4.437, 10.396], [-4.532, -0.908, 10.418], [-3.077, 1.781, 10.395], [-9.219, 1.704, 10.433], [-0.007, 1.761, 10.462], [-7.73, -0.797, 10.438], [-6.128, 1.858, 10.508], [-3.128, 4.45, 12.528], [-8.525, 0.503, 12.629], [-3.049, 1.787, 12.724], [-5.841, -0.143, 12.72], [-0.266, 1.418, 12.832], [-5.773, 2.46, 12.824], [-0.364, 4.022, 12.796], [-8.414, 3.161, 12.801], [-1.83, 0.284, 14.84], [-4.329, 3.517, 14.862], [-7.169, 1.509, 14.92], [-7.062, -1.138, 14.972], [-9.842, 2.275, 14.985], [-4.501, 0.844, 14.959], [-9.728, -0.38, 14.962], [-1.672, 2.945, 14.955], [-0.408, 3.91, 17.11], [-8.445, 3.228, 17.129], [-3.087, 1.906, 17.087], [-5.748, -0.114, 17.132], [-0.399, 1.238, 17.075], [-8.451, 0.568, 17.149], [-3.074, 4.575, 17.099], [-5.768, 2.552, 17.089], [-9.838, -0.466, 19.271], [-7.083, 1.546, 19.307], [-1.741, 0.266, 19.297], [-4.407, 3.582, 19.304], [-9.813, 2.204, 19.256], [-7.098, -1.114, 19.281], [-1.758, 2.92, 19.261], [-4.398, 0.927, 19.299], [-8.463, 3.182, 21.404], [-5.726, -0.141, 21.478], [-0.418, 3.902, 21.386], [-3.047, 1.974, 21.528], [-8.489, 0.493, 21.422], [-5.743, 2.526, 21.47], [-0.391, 1.262, 21.462], [-3.063, 4.652, 21.521]]}}, {"contact_face": "(111)", "contact_strains_percent": [3.4, 3.4], "area_angstrom2": 73.7, "formula": "C72Mg28Pd28Si77", "electron_barrier_eV": 1.26, "hole_barrier_eV": 1.88, "interface_energy_J_per_m2": 1.97, "rough_electron_barrier_at_the_opposite_face_eV": 2.74, "k_mesh": [4, 4, 1], "largest_force_eV_per_angstrom": 0.065, "relaxation_settled": true, "thickest_mixed_layer_angstrom": 0.0, "contact_atoms": 56, "contact_atoms_over_3.6_angstrom_from_the_semiconductors": 36, "structure_from_the_learned_potential": {"lattice_angstrom": [[9.227, 0.0, 0.0], [-4.614, 7.991, 0.0], [4.569, -0.892, 34.408]], "species": ["Pd", "Pd", "Pd", "Pd", "Mg", "Mg", "Mg", "Mg", "Pd", "Pd", "Pd", "Pd", "Mg", "Mg", "Mg", "Mg", "Si", "Si", "Si", "Si", "Si", "C", "C", "C", "C", "C", "C", "C", "C", "C", "Si", "Si", "Si", "Si", "Si", "Si", "Si", "Si", "Si", "C", "C", "C", "C", "C", "C", "C", "C", "C", "Si", "Si", "Si", "Si", "Si", "Si", "Si", "Si", "Si", "C", "C", "C", "C", "C", "C", "C", "C", "C", "Si", "Si", "Si", "Si", "Si", "Si", "Si", "Si", "Si", "C", "C", "C", "C", "C", "C", "C", "C", "C", "Si", "Si", "Si", "Si", "Si", "Si", "Si", "Si", "Si", "C", "C", "C", "C", "C", "C", "C", "C", "C", "Si", "Si", "Si", "Si", "Si", "Si", "Si", "Si", "Si", "C", "C", "C", "C", "C", "C", "C", "C", "C", "Si", "Si", "Si", "Si", "Si", "Si", "Si", "Si", "Si", "C", "C", "C", "C", "C", "C", "C", "C", "C", "Si", "Si", "Si", "Si", "Si", "Si", "Si", "Si", "Si", "C", "C", "C", "C", "C", "C", "C", "C", "C", "Si", "Si", "Si", "Si", "Si", "Si", "Si", "Si", "Si", "Pd", "Pd", "Pd", "Pd", "Pd", "Mg", "Mg", "Mg", "Mg", "Pd", "Pd", "Pd", "Mg", "Mg", "Mg", "Mg", "Pd", "Pd", "Pd", "Pd", "Mg", "Mg", "Mg", "Mg", "Pd", "Pd", "Pd", "Pd", "Mg", "Mg", "Mg", "Mg", "Pd", "Pd", "Pd", "Pd", "Mg", "Mg", "Mg", "Mg"], "cartesian_positions_angstrom": [[6.264, 0.052, -13.17], [3.995, 4.07, -13.153], [1.65, 0.098, -13.118], [-0.614, 4.027, -13.119], [-0.677, 6.701, -12.533], [6.266, 2.77, -12.349], [4.004, 6.686, -12.349], [1.689, 2.739, -12.225], [-2.896, 5.421, -11.713], [1.726, 5.611, -11.324], [4.189, 1.347, -11.323], [8.263, 1.204, -11.249], [4.396, 4.3, -10.168], [-3.227, 7.419, -10.088], [-1.325, 4.143, -10.089], [-0.002, 7.102, -9.865], [6.167, 1.402, -9.852], [2.758, 7.297, -9.852], [1.541, 4.089, -9.607], [2.774, 1.942, -9.606], [0.378, 1.986, -9.581], [6.152, 1.763, -7.953], [3.067, 7.108, -7.953], [4.599, 4.429, -7.926], [-3.078, 7.12, -7.888], [-1.523, 4.428, -7.89], [3.073, 1.78, -7.782], [1.541, 4.435, -7.784], [-0.013, 7.095, -7.783], [0.018, 1.785, -7.778], [6.148, 3.575, -7.355], [4.634, 6.197, -7.353], [-1.56, 6.201, -7.309], [7.687, 0.885, -7.275], [4.619, 0.859, -7.253], [1.516, 6.233, -7.254], [3.12, 3.576, -7.211], [1.545, 0.84, -7.194], [-0.036, 3.58, -7.195], [1.549, 6.216, -5.346], [4.621, 0.896, -5.346], [3.08, 3.553, -5.322], [4.605, 6.218, -5.386], [7.686, 0.885, -5.368], [6.15, 3.542, -5.387], [-1.548, 6.209, -5.35], [1.541, 0.884, -5.31], [-0.001, 3.556, -5.312], [3.083, 7.097, -4.74], [6.151, 1.784, -4.74], [4.623, 4.444, -4.749], [-3.08, 7.088, -4.74], [-0.0, 1.775, -4.726], [-1.552, 4.442, -4.74], [-0.008, 7.098, -4.748], [3.081, 1.777, -4.722], [1.542, 4.443, -4.722], [3.076, 7.103, -2.836], [6.152, 1.776, -2.836], [4.614, 4.44, -2.836], [-3.076, 7.103, -2.836], [0.0, 1.776, -2.836], [-1.538, 4.44, -2.836], [0.0, 7.103, -2.836], [3.076, 1.776, -2.836], [1.538, 4.44, -2.836], [0.0, 0.0, -2.205], [7.69, 2.664, -2.205], [6.152, 5.327, -2.205], [-1.538, 7.991, -2.205], [1.538, 2.664, -2.205], [0.0, 5.327, -2.205], [1.538, 7.991, -2.205], [4.614, 2.664, -2.205], [3.076, 5.327, -2.205], [0.0, 0.0, -0.312], [7.69, 2.664, -0.312], [6.152, 5.327, -0.312], [-1.538, 7.991, -0.312], [1.538, 2.664, -0.312], [0.0, 5.327, -0.312], [1.538, 7.991, -0.312], [4.614, 2.664, -0.312], [3.076, 5.327, -0.312], [3.076, 7.103, 0.312], [6.152, 1.776, 0.312], [4.614, 4.44, 0.312], [-3.076, 7.103, 0.312], [0.0, 1.776, 0.312], [-1.538, 4.44, 0.312], [0.0, 7.103, 0.312], [3.076, 1.776, 0.312], [1.538, 4.44, 0.312], [3.076, 7.103, 2.199], [6.152, 1.776, 2.199], [4.614, 4.44, 2.199], [-3.076, 7.103, 2.199], [0.0, 1.776, 2.199], [-1.538, 4.44, 2.199], [0.0, 7.103, 2.199], [3.076, 1.776, 2.199], [1.538, 4.44, 2.199], [1.538, 6.215, 2.83], [4.614, 0.888, 2.83], [3.076, 3.552, 2.83], [4.614, 6.215, 2.83], [7.69, 0.888, 2.83], [6.152, 3.552, 2.83], [-1.538, 6.215, 2.83], [1.538, 0.888, 2.83], [0.0, 3.552, 2.83], [1.536, 6.213, 4.732], [4.614, 0.89, 4.733], [3.072, 3.553, 4.732], [4.612, 6.216, 4.724], [7.69, 0.889, 4.732], [6.152, 3.553, 4.732], [-1.533, 6.215, 4.724], [1.539, 0.894, 4.724], [0.005, 3.556, 4.73], [3.071, 7.101, 5.347], [6.152, 1.777, 5.355], [4.609, 4.439, 5.347], [-3.074, 7.105, 5.326], [0.002, 1.782, 5.346], [-1.533, 4.44, 5.346], [0.002, 7.103, 5.352], [3.075, 1.78, 5.352], [1.538, 4.441, 5.366], [-3.074, 7.106, 7.203], [3.069, 7.101, 7.241], [0.004, 1.783, 7.24], [4.608, 4.437, 7.242], [-1.531, 4.441, 7.241], [3.076, 1.781, 7.252], [0.005, 7.104, 7.252], [6.152, 1.778, 7.254], [1.537, 4.441, 7.28], [4.617, 7.989, 7.817], [6.15, 5.334, 7.819], [-1.543, 7.989, 7.84], [7.69, 2.665, 7.874], [1.539, 7.996, 7.888], [4.617, 2.664, 7.887], [3.083, 5.333, 7.89], [1.54, 2.657, 7.897], [-0.006, 5.336, 7.897], [-4.605, 7.982, 9.692], [-3.082, 5.344, 9.695], [-1.559, 7.981, 9.73], [-1.535, 2.668, 9.78], [6.155, 0.01, 9.803], [4.622, 2.664, 9.802], [3.091, 5.339, 9.821], [-0.018, 5.348, 9.835], [1.544, 2.642, 9.836], [-3.094, 7.097, 10.377], [-0.018, 1.737, 10.388], [-1.581, 4.447, 10.39], [1.53, 4.438, 10.425], [3.101, 7.141, 10.412], [4.657, 4.446, 10.412], [3.106, 1.737, 10.436], [-0.02, 7.153, 10.44], [6.166, 1.787, 10.517], [8.768, 0.342, 12.335], [6.216, 4.76, 12.334], [3.796, 0.421, 12.408], [1.844, 4.625, 12.68], [6.355, 1.9, 12.911], [-0.526, 3.248, 13.032], [1.639, 7.229, 13.083], [3.997, 3.14, 13.082], [-2.932, 7.186, 13.306], [-0.643, 5.872, 14.015], [1.686, 1.836, 14.016], [3.992, 5.857, 14.035], [8.533, 0.552, 14.947], [6.284, 4.448, 14.945], [3.984, 0.523, 15.021], [1.604, 4.475, 15.15], [3.928, 3.184, 15.832], [1.644, 7.135, 15.832], [-0.664, 3.168, 15.822], [-2.973, 7.162, 15.92], [-0.685, 5.835, 16.712], [1.636, 1.816, 16.712], [3.958, 5.836, 16.668], [6.247, 1.831, 16.71], [1.638, 4.499, 17.682], [3.948, 0.506, 17.669], [6.242, 4.48, 17.615], [8.536, 0.505, 17.616], [-2.979, 7.162, 18.574], [-0.694, 3.154, 18.531], [1.625, 7.18, 18.552], [3.952, 3.149, 18.552], [-0.695, 5.84, 19.406], [1.631, 1.812, 19.406], [3.952, 5.839, 19.302], [6.231, 1.827, 19.461], [8.532, 0.515, 20.314], [6.246, 4.477, 20.313], [3.938, 0.503, 20.375], [1.62, 4.491, 20.2]]}, "structure_relaxed_in_r2scan": {"lattice_angstrom": [[9.227, 0.0, 0.0], [-4.614, 7.991, 0.0], [4.557, -0.89, 34.314]], "species": ["Pd", "Pd", "Pd", "Pd", "Mg", "Mg", "Mg", "Mg", "Pd", "Pd", "Pd", "Pd", "Mg", "Mg", "Mg", "Mg", "Si", "Si", "Si", "Si", "Si", "C", "C", "C", "C", "C", "C", "C", "C", "C", "Si", "Si", "Si", "Si", "Si", "Si", "Si", "Si", "Si", "C", "C", "C", "C", "C", "C", "C", "C", "C", "Si", "Si", "Si", "Si", "Si", "Si", "Si", "Si", "Si", "C", "C", "C", "C", "C", "C", "C", "C", "C", "Si", "Si", "Si", "Si", "Si", "Si", "Si", "Si", "Si", "C", "C", "C", "C", "C", "C", "C", "C", "C", "Si", "Si", "Si", "Si", "Si", "Si", "Si", "Si", "Si", "C", "C", "C", "C", "C", "C", "C", "C", "C", "Si", "Si", "Si", "Si", "Si", "Si", "Si", "Si", "Si", "C", "C", "C", "C", "C", "C", "C", "C", "C", "Si", "Si", "Si", "Si", "Si", "Si", "Si", "Si", "Si", "C", "C", "C", "C", "C", "C", "C", "C", "C", "Si", "Si", "Si", "Si", "Si", "Si", "Si", "Si", "Si", "C", "C", "C", "C", "C", "C", "C", "C", "C", "Si", "Si", "Si", "Si", "Si", "Si", "Si", "Si", "Si", "Pd", "Pd", "Pd", "Pd", "Pd", "Mg", "Mg", "Mg", "Mg", "Pd", "Pd", "Pd", "Mg", "Mg", "Mg", "Mg", "Pd", "Pd", "Pd", "Pd", "Mg", "Mg", "Mg", "Mg", "Pd", "Pd", "Pd", "Pd", "Mg", "Mg", "Mg", "Mg", "Pd", "Pd", "Pd", "Pd", "Mg", "Mg", "Mg", "Mg"], "cartesian_positions_angstrom": [[6.25, 0.051, -13.115], [4.005, 4.074, -13.151], [1.684, 0.122, -13.079], [-0.56, 4.025, -13.08], [-0.701, 6.684, -12.488], [6.27, 2.8, -12.304], [4.024, 6.691, -12.308], [1.728, 2.748, -12.211], [-2.92, 5.419, -11.688], [1.707, 5.644, -11.315], [4.205, 1.295, -11.328], [8.228, 1.196, -11.232], [4.384, 4.324, -10.135], [-3.225, 7.441, -10.074], [-1.338, 4.144, -10.059], [0.007, 7.1, -9.832], [6.167, 1.403, -9.825], [2.771, 7.292, -9.821], [1.529, 4.106, -9.611], [2.795, 1.919, -9.616], [0.368, 1.986, -9.588], [6.15, 1.765, -7.95], [3.068, 7.105, -7.945], [4.598, 4.431, -7.916], [-3.075, 7.12, -7.886], [-1.522, 4.431, -7.881], [3.07, 1.785, -7.79], [1.542, 4.428, -7.788], [-0.017, 7.092, -7.77], [0.021, 1.787, -7.783], [6.148, 3.578, -7.343], [4.636, 6.198, -7.342], [-1.559, 6.202, -7.295], [7.686, 0.884, -7.265], [4.617, 0.858, -7.244], [1.515, 6.231, -7.243], [3.12, 3.576, -7.203], [1.545, 0.841, -7.19], [-0.036, 3.579, -7.188], [1.549, 6.214, -5.343], [4.619, 0.897, -5.344], [3.08, 3.553, -5.32], [4.607, 6.217, -5.386], [7.686, 0.886, -5.365], [6.15, 3.544, -5.386], [-1.55, 6.208, -5.35], [1.542, 0.885, -5.312], [-0.001, 3.555, -5.31], [3.084, 7.096, -4.737], [6.15, 1.786, -4.738], [4.623, 4.445, -4.744], [-3.08, 7.088, -4.735], [-0.0, 1.775, -4.723], [-1.553, 4.443, -4.736], [-0.008, 7.098, -4.743], [3.081, 1.778, -4.719], [1.543, 4.442, -4.719], [3.076, 7.103, -2.836], [6.152, 1.776, -2.836], [4.614, 4.44, -2.836], [-3.076, 7.103, -2.836], [0.0, 1.776, -2.836], [-1.538, 4.44, -2.836], [0.0, 7.103, -2.836], [3.076, 1.776, -2.836], [1.538, 4.44, -2.836], [0.0, 0.0, -2.205], [7.69, 2.664, -2.205], [6.152, 5.327, -2.205], [-1.538, 7.991, -2.205], [1.538, 2.664, -2.205], [0.0, 5.327, -2.205], [1.538, 7.991, -2.205], [4.614, 2.664, -2.205], [3.076, 5.327, -2.205], [0.0, 0.0, -0.312], [7.69, 2.664, -0.312], [6.152, 5.327, -0.312], [-1.538, 7.991, -0.312], [1.538, 2.664, -0.312], [0.0, 5.327, -0.312], [1.538, 7.991, -0.312], [4.614, 2.664, -0.312], [3.076, 5.327, -0.312], [3.076, 7.103, 0.312], [6.152, 1.776, 0.312], [4.614, 4.44, 0.312], [-3.076, 7.103, 0.312], [0.0, 1.776, 0.312], [-1.538, 4.44, 0.312], [0.0, 7.103, 0.312], [3.076, 1.776, 0.312], [1.538, 4.44, 0.312], [3.076, 7.103, 2.199], [6.152, 1.776, 2.199], [4.614, 4.44, 2.199], [-3.076, 7.103, 2.199], [0.0, 1.776, 2.199], [-1.538, 4.44, 2.199], [0.0, 7.103, 2.199], [3.076, 1.776, 2.199], [1.538, 4.44, 2.199], [1.538, 6.215, 2.83], [4.614, 0.888, 2.83], [3.076, 3.552, 2.83], [4.614, 6.215, 2.83], [7.69, 0.888, 2.83], [6.152, 3.552, 2.83], [-1.538, 6.215, 2.83], [1.538, 0.888, 2.83], [0.0, 3.552, 2.83], [1.53, 6.207, 4.735], [4.608, 0.882, 4.737], [3.064, 3.545, 4.733], [4.605, 6.208, 4.729], [7.682, 0.883, 4.736], [6.146, 3.545, 4.734], [-1.541, 6.21, 4.729], [1.533, 0.886, 4.73], [-0.003, 3.546, 4.732], [3.064, 7.096, 5.35], [6.142, 1.77, 5.36], [4.601, 4.429, 5.345], [-3.083, 7.099, 5.332], [-0.006, 1.772, 5.351], [-1.54, 4.432, 5.346], [-0.005, 7.096, 5.355], [3.069, 1.772, 5.356], [1.529, 4.432, 5.365], [-3.089, 7.094, 7.218], [3.056, 7.093, 7.247], [-0.011, 1.766, 7.25], [4.593, 4.421, 7.236], [-1.545, 4.428, 7.238], [3.065, 1.768, 7.258], [-0.01, 7.094, 7.256], [6.137, 1.765, 7.267], [1.522, 4.427, 7.278], [4.6, 7.973, 7.842], [6.133, 5.314, 7.815], [-1.556, 7.977, 7.857], [7.675, 2.654, 7.879], [1.524, 7.982, 7.903], [4.601, 2.653, 7.9], [3.067, 5.32, 7.881], [1.526, 2.643, 7.901], [-0.022, 5.324, 7.897], [-4.628, 7.949, 9.743], [-3.109, 5.315, 9.69], [-1.581, 7.959, 9.756], [-1.558, 2.649, 9.78], [6.132, -0.006, 9.819], [4.6, 2.645, 9.82], [3.063, 5.315, 9.798], [-0.04, 5.328, 9.822], [1.52, 2.626, 9.831], [-3.104, 7.054, 10.387], [-0.04, 1.734, 10.385], [-1.595, 4.426, 10.38], [1.498, 4.416, 10.431], [3.054, 7.093, 10.423], [4.614, 4.432, 10.397], [3.074, 1.729, 10.447], [-0.033, 7.12, 10.452], [6.147, 1.771, 10.56], [8.785, 0.328, 12.304], [6.201, 4.847, 12.29], [3.827, 0.45, 12.399], [2.081, 4.814, 12.604], [6.541, 2.041, 12.93], [-0.365, 3.371, 12.952], [1.65, 7.386, 13.055], [4.105, 3.116, 13.059], [-2.882, 7.243, 13.278], [-0.565, 5.939, 13.954], [1.751, 1.895, 13.93], [4.064, 5.922, 14.03], [8.578, 0.606, 14.879], [6.336, 4.471, 14.868], [4.014, 0.56, 14.984], [1.646, 4.505, 15.034], [3.958, 3.215, 15.805], [1.681, 7.161, 15.802], [-0.63, 3.197, 15.747], [-2.94, 7.189, 15.881], [-0.649, 5.857, 16.652], [1.669, 1.849, 16.649], [3.991, 5.86, 16.634], [6.281, 1.854, 16.648], [1.669, 4.52, 17.587], [3.968, 0.52, 17.621], [6.276, 4.502, 17.55], [8.575, 0.524, 17.553], [-2.95, 7.175, 18.534], [-0.668, 3.169, 18.458], [1.644, 7.196, 18.508], [3.968, 3.16, 18.511], [-0.674, 5.85, 19.337], [1.637, 1.823, 19.339], [3.962, 5.849, 19.248], [6.247, 1.846, 19.401], [8.546, 0.525, 20.246], [6.259, 4.501, 20.254], [3.94, 0.509, 20.329], [1.63, 4.497, 20.132]]}}, {"contact_face": "(111)", "contact_strains_percent": [5.3, 5.3], "area_angstrom2": 57.4, "formula": "C56Mg20Pd22Si62", "electron_barrier_eV": 1.47, "hole_barrier_eV": 1.66, "interface_energy_J_per_m2": 1.78, "rough_electron_barrier_at_the_opposite_face_eV": 2.14, "k_mesh": [4, 4, 1], "largest_force_eV_per_angstrom": 0.056, "relaxation_settled": true, "thickest_mixed_layer_angstrom": 0.3, "contact_atoms": 42, "contact_atoms_over_3.6_angstrom_from_the_semiconductors": 25, "structure_from_the_learned_potential": {"lattice_angstrom": [[-1.538, 7.991, 0.0], [-6.152, -5.327, 0.0], [3.692, -0.897, 34.79]], "species": ["Pd", "Pd", "Pd", "Mg", "Mg", "Mg", "Pd", "Pd", "Pd", "Mg", "Mg", "Si", "Si", "Si", "Si", "Si", "C", "C", "C", "C", "C", "C", "C", "Si", "Si", "Si", "Si", "Si", "Si", "Si", "C", "C", "C", "C", "C", "C", "C", "Si", "Si", "Si", "Si", "Si", "Si", "Si", "C", "C", "C", "C", "C", "C", "C", "Si", "Si", "Si", "Si", "Si", "Si", "Si", "C", "C", "C", "C", "C", "C", "C", "Si", "Si", "Si", "Si", "Si", "Si", "Si", "C", "C", "C", "C", "C", "C", "C", "Si", "Si", "Si", "Si", "Si", "Si", "Si", "C", "C", "C", "C", "C", "C", "C", "Si", "Si", "Si", "Si", "Si", "Si", "Si", "C", "C", "C", "C", "C", "C", "C", "Si", "Si", "Si", "Si", "Si", "Si", "Si", "C", "C", "C", "C", "C", "C", "C", "Si", "Si", "Si", "Si", "Si", "Si", "Si", "Pd", "Si", "Pd", "Pd", "Pd", "Pd", "Mg", "Mg", "Mg", "Pd", "Pd", "Mg", "Mg", "Mg", "Pd", "Pd", "Pd", "Mg", "Mg", "Mg", "Pd", "Pd", "Pd", "Mg", "Mg", "Mg", "Pd", "Pd", "Pd", "Mg", "Mg", "Mg"], "cartesian_positions_angstrom": [[-6.282, -1.872, -13.263], [-4.712, 2.686, -13.042], [-1.632, -1.025, -13.018], [-1.83, 1.598, -12.259], [-6.922, 0.552, -12.233], [-3.815, -2.516, -12.257], [-2.833, 4.098, -11.356], [-7.017, 3.152, -11.277], [-4.194, 0.643, -11.106], [-1.596, -0.938, -10.172], [-4.903, 4.007, -9.856], [-6.191, 1.398, -9.794], [-2.725, 2.043, -9.783], [-4.921, -1.115, -9.731], [-6.318, -3.269, -9.722], [-1.276, 4.474, -9.665], [-1.549, -0.891, -7.918], [-6.14, 1.754, -7.918], [-3.048, 1.814, -7.909], [-4.632, -0.917, -7.864], [-6.155, -3.54, -7.848], [-1.538, 4.444, -7.807], [-4.627, 4.426, -7.805], [-3.052, -1.796, -7.292], [-4.592, 0.882, -7.299], [-1.538, 0.852, -7.281], [-1.574, 6.241, -7.266], [-6.14, 3.556, -7.253], [-3.101, 3.577, -7.232], [-6.158, -1.778, -7.172], [-1.541, 0.888, -5.362], [-3.072, 3.551, -5.335], [-6.15, -1.778, -5.308], [-1.537, 6.22, -5.354], [-3.077, -1.772, -5.357], [-4.605, 0.891, -5.383], [-6.164, 3.538, -5.35], [-6.157, -3.563, -4.722], [-1.542, 4.445, -4.719], [-4.601, -0.886, -4.728], [-6.151, 1.77, -4.734], [-1.543, -0.887, -4.736], [-3.072, 1.777, -4.732], [-4.619, 4.442, -4.739], [-6.152, -3.552, -2.836], [-1.538, 4.44, -2.836], [-4.614, -0.888, -2.836], [-6.152, 1.776, -2.836], [-1.538, -0.888, -2.836], [-3.076, 1.776, -2.836], [-4.614, 4.44, -2.836], [-4.614, -2.664, -2.205], [-6.152, 0.0, -2.205], [-3.076, 0.0, -2.205], [-4.614, 2.664, -2.205], [0.0, 0.0, -2.205], [-1.538, 2.664, -2.205], [-3.076, 5.327, -2.205], [-4.614, -2.664, -0.312], [-6.152, 0.0, -0.312], [-3.076, 0.0, -0.312], [-4.614, 2.664, -0.312], [0.0, 0.0, -0.312], [-1.538, 2.664, -0.312], [-3.076, 5.327, -0.312], [-6.152, -3.552, 0.312], [-1.538, 4.44, 0.312], [-4.614, -0.888, 0.312], [-6.152, 1.776, 0.312], [-1.538, -0.888, 0.312], [-3.076, 1.776, 0.312], [-4.614, 4.44, 0.312], [-6.152, -3.552, 2.199], [-1.538, 4.44, 2.199], [-4.614, -0.888, 2.199], [-6.152, 1.776, 2.199], [-1.538, -0.888, 2.199], [-3.076, 1.776, 2.199], [-4.614, 4.44, 2.199], [-1.538, 0.888, 2.83], [-3.076, 3.552, 2.83], [-6.152, -1.776, 2.83], [-1.538, 6.215, 2.83], [-3.076, -1.776, 2.83], [-4.614, 0.888, 2.83], [-6.152, 3.552, 2.83], [-1.535, 0.883, 4.725], [-3.068, 3.554, 4.731], [-6.155, -1.769, 4.731], [-1.54, 6.21, 4.731], [-3.082, -1.773, 4.725], [-4.608, 0.894, 4.725], [-6.151, 3.553, 4.727], [-6.155, -3.547, 5.342], [-1.537, 4.441, 5.375], [-4.62, -0.876, 5.349], [-6.152, 1.771, 5.342], [-1.543, -0.897, 5.349], [-3.063, 1.777, 5.349], [-4.608, 4.443, 5.342], [-4.605, 4.443, 7.227], [-6.154, 1.771, 7.228], [-6.156, -3.544, 7.228], [-3.052, 1.78, 7.242], [-1.548, -0.907, 7.243], [-4.626, -0.866, 7.243], [-1.538, 4.442, 7.294], [-4.609, 2.66, 7.821], [-4.61, -2.655, 7.822], [-1.545, 7.992, 7.823], [-3.075, 0.002, 7.858], [-3.083, 5.315, 7.921], [-1.521, 2.666, 7.92], [-6.161, 0.016, 7.921], [-4.598, 2.65, 9.686], [-4.608, -2.639, 9.688], [-0.022, -0.003, 9.689], [-3.076, 0.003, 9.761], [-3.103, 5.296, 9.882], [-1.498, 2.662, 9.88], [-6.169, 0.041, 9.882], [-4.692, 4.382, 10.403], [-6.163, 1.876, 10.402], [-6.064, -3.587, 10.401], [-4.619, -0.898, 10.396], [-3.084, 1.79, 10.394], [-1.524, -0.883, 10.399], [-1.538, 4.443, 10.61], [-6.159, 3.553, 12.211], [-3.084, 0.004, 12.521], [-3.558, 2.337, 12.683], [-4.872, -1.572, 12.694], [-2.367, 7.235, 12.7], [-1.548, 4.441, 13.007], [-5.778, 0.982, 13.509], [-0.887, 1.837, 13.509], [-4.13, 5.165, 13.496], [-3.088, -0.018, 14.846], [-6.167, 3.532, 14.861], [-5.176, -1.779, 15.443], [-2.053, 7.052, 15.474], [-3.575, 2.665, 15.45], [-5.605, 0.888, 16.344], [-1.038, 1.712, 16.342], [-4.16, 5.333, 16.304], [-3.081, -0.021, 17.402], [-6.167, 3.518, 17.372], [-1.548, 4.417, 17.125], [-2.041, 7.015, 18.164], [-3.542, 2.671, 18.118], [-5.206, -1.773, 18.103], [-5.648, 0.848, 19.048], [-1.029, 1.741, 19.049], [-4.106, 5.285, 18.957], [-3.055, -0.081, 19.975], [-6.156, 3.494, 19.951], [-1.571, 4.433, 19.881], [-2.039, 7.116, 20.861], [-3.528, 2.552, 20.772], [-5.191, -1.857, 20.746]]}, "structure_relaxed_in_r2scan": {"lattice_angstrom": [[-1.538, 7.991, 0.0], [-6.152, -5.327, 0.0], [3.758, -0.94, 34.765]], "species": ["Pd", "Pd", "Pd", "Mg", "Mg", "Mg", "Pd", "Pd", "Pd", "Mg", "Mg", "Si", "Si", "Si", "Si", "Si", "C", "C", "C", "C", "C", "C", "C", "Si", "Si", "Si", "Si", "Si", "Si", "Si", "C", "C", "C", "C", "C", "C", "C", "Si", "Si", "Si", "Si", "Si", "Si", "Si", "C", "C", "C", "C", "C", "C", "C", "Si", "Si", "Si", "Si", "Si", "Si", "Si", "C", "C", "C", "C", "C", "C", "C", "Si", "Si", "Si", "Si", "Si", "Si", "Si", "C", "C", "C", "C", "C", "C", "C", "Si", "Si", "Si", "Si", "Si", "Si", "Si", "C", "C", "C", "C", "C", "C", "C", "Si", "Si", "Si", "Si", "Si", "Si", "Si", "C", "C", "C", "C", "C", "C", "C", "Si", "Si", "Si", "Si", "Si", "Si", "Si", "C", "C", "C", "C", "C", "C", "C", "Si", "Si", "Si", "Si", "Si", "Si", "Si", "Pd", "Si", "Pd", "Pd", "Pd", "Pd", "Mg", "Mg", "Mg", "Pd", "Pd", "Mg", "Mg", "Mg", "Pd", "Pd", "Pd", "Mg", "Mg", "Mg", "Pd", "Pd", "Pd", "Mg", "Mg", "Mg", "Pd", "Pd", "Pd", "Mg", "Mg", "Mg"], "cartesian_positions_angstrom": [[-6.34, -1.844, -13.261], [-4.718, 2.697, -13.031], [-1.647, -1.003, -13.043], [-1.814, 1.588, -12.214], [-6.962, 0.554, -12.2], [-3.861, -2.468, -12.225], [-2.847, 4.075, -11.374], [-6.966, 3.15, -11.275], [-4.213, 0.678, -11.104], [-1.586, -0.922, -10.158], [-4.891, 4.041, -9.841], [-6.226, 1.397, -9.774], [-2.727, 1.994, -9.757], [-4.909, -1.09, -9.723], [-6.28, -3.282, -9.727], [-1.284, 4.428, -9.671], [-1.542, -0.892, -7.914], [-6.138, 1.746, -7.916], [-3.044, 1.812, -7.903], [-4.63, -0.911, -7.864], [-6.143, -3.538, -7.856], [-1.531, 4.437, -7.816], [-4.616, 4.424, -7.802], [-3.049, -1.795, -7.288], [-4.591, 0.881, -7.284], [-1.525, 0.85, -7.273], [-1.574, 6.233, -7.26], [-6.132, 3.554, -7.251], [-3.095, 3.575, -7.225], [-6.151, -1.779, -7.168], [-1.54, 0.888, -5.362], [-3.069, 3.55, -5.333], [-6.148, -1.778, -5.308], [-1.537, 6.217, -5.354], [-3.077, -1.772, -5.358], [-4.604, 0.892, -5.376], [-6.163, 3.538, -5.351], [-6.156, -3.564, -4.721], [-1.54, 4.444, -4.717], [-4.599, -0.885, -4.726], [-6.152, 1.77, -4.732], [-1.542, -0.888, -4.733], [-3.07, 1.776, -4.729], [-4.617, 4.442, -4.736], [-6.152, -3.552, -2.836], [-1.538, 4.44, -2.836], [-4.614, -0.888, -2.836], [-6.152, 1.776, -2.836], [-1.538, -0.888, -2.836], [-3.076, 1.776, -2.836], [-4.614, 4.44, -2.836], [-4.614, -2.664, -2.205], [-6.152, 0.0, -2.205], [-3.076, 0.0, -2.205], [-4.614, 2.664, -2.205], [0.0, 0.0, -2.205], [-1.538, 2.664, -2.205], [-3.076, 5.327, -2.205], [-4.614, -2.664, -0.312], [-6.152, 0.0, -0.312], [-3.076, 0.0, -0.312], [-4.614, 2.664, -0.312], [0.0, 0.0, -0.312], [-1.538, 2.664, -0.312], [-3.076, 5.327, -0.312], [-6.152, -3.552, 0.312], [-1.538, 4.44, 0.312], [-4.614, -0.888, 0.312], [-6.152, 1.776, 0.312], [-1.538, -0.888, 0.312], [-3.076, 1.776, 0.312], [-4.614, 4.44, 0.312], [-6.152, -3.552, 2.199], [-1.538, 4.44, 2.199], [-4.614, -0.888, 2.199], [-6.152, 1.776, 2.199], [-1.538, -0.888, 2.199], [-3.076, 1.776, 2.199], [-4.614, 4.44, 2.199], [-1.538, 0.888, 2.83], [-3.076, 3.552, 2.83], [-6.152, -1.776, 2.83], [-1.538, 6.215, 2.83], [-3.076, -1.776, 2.83], [-4.614, 0.888, 2.83], [-6.152, 3.552, 2.83], [-1.535, 0.881, 4.725], [-3.07, 3.552, 4.731], [-6.155, -1.772, 4.732], [-1.539, 6.21, 4.732], [-3.081, -1.774, 4.726], [-4.608, 0.893, 4.725], [-6.15, 3.552, 4.729], [-6.155, -3.55, 5.343], [-1.537, 4.44, 5.372], [-4.619, -0.878, 5.348], [-6.15, 1.772, 5.342], [-1.542, -0.898, 5.349], [-3.063, 1.776, 5.348], [-4.608, 4.442, 5.344], [-4.605, 4.442, 7.23], [-6.15, 1.77, 7.228], [-6.154, -3.547, 7.228], [-3.056, 1.778, 7.242], [-1.544, -0.906, 7.243], [-4.623, -0.872, 7.24], [-1.536, 4.44, 7.294], [-4.609, 2.661, 7.83], [-4.61, -2.659, 7.826], [-1.54, 7.99, 7.827], [-3.074, -0.0, 7.857], [-3.083, 5.315, 7.922], [-1.521, 2.662, 7.918], [-6.156, 0.016, 7.918], [-4.605, 2.654, 9.698], [-4.609, -2.649, 9.691], [-0.01, -0.002, 9.693], [-3.074, 0.002, 9.756], [-3.098, 5.306, 9.881], [-1.505, 2.659, 9.872], [-6.16, 0.034, 9.87], [-4.686, 4.39, 10.419], [-6.16, 1.861, 10.426], [-6.076, -3.583, 10.415], [-4.614, -0.908, 10.386], [-3.092, 1.79, 10.389], [-1.516, -0.87, 10.395], [-1.533, 4.442, 10.582], [-6.181, 3.576, 12.236], [-3.087, 0.043, 12.507], [-3.587, 2.357, 12.684], [-4.861, -1.532, 12.687], [-2.396, 7.249, 12.705], [-1.554, 4.46, 12.966], [-5.803, 1.009, 13.509], [-0.91, 1.85, 13.499], [-4.148, 5.169, 13.503], [-3.13, -0.01, 14.821], [-6.195, 3.537, 14.868], [-5.199, -1.773, 15.432], [-2.082, 7.058, 15.477], [-3.584, 2.663, 15.445], [-5.618, 0.886, 16.33], [-1.052, 1.71, 16.333], [-4.21, 5.329, 16.295], [-3.064, -0.041, 17.394], [-6.167, 3.509, 17.375], [-1.568, 4.414, 17.124], [-2.027, 7.012, 18.163], [-3.526, 2.631, 18.108], [-5.202, -1.778, 18.078], [-5.636, 0.844, 19.03], [-1.011, 1.724, 19.036], [-4.102, 5.272, 18.936], [-3.058, -0.063, 19.982], [-6.138, 3.462, 19.974], [-1.55, 4.417, 19.871], [-2.033, 7.088, 20.853], [-3.486, 2.565, 20.759], [-5.163, -1.87, 20.718]]}}], "notes_on_the_results": {"notes": ["the search could add or remove atoms at the chemical potentials given, as if from a reservoir, and the interface energy includes what that gained; had the two crystals been their only source, with pure elements left over, the same cells would give 2.30 J/m², or less if those elements reacted in turn"]}, "run_times": ["structure search with the learned potential PET-MAD, 3 runs (160 to 205 atoms): 755 to 1,003 s each on 16 vCPUs (AMD EPYC).", "r²SCAN relaxation in our DFT code, 3 runs (160 to 205 atoms): 195 to 346 s each on 16 vCPUs (AMD EPYC, Intel Xeon).", "r²SCAN single point in our DFT code (186 atoms): 925 s on 16 vCPUs (AMD EPYC).", "r²SCAN single point in our DFT code, 2 runs (160 to 205 atoms): 158 to 229 s each on 16 vCPUs (AMD EPYC)."]}